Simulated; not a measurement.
{"formula": "Li4CuCo5O12", "space_group": "C2/m", "property": "relaxed structure and formation energy", "method": {"name": "r²SCAN+U (U = 2.3 eV on Co)", "program": "dft", "known_error": "On oxides and halides with a U in our tests, it missed measured formation enthalpies by 0.03 eV per atom and volumes by 1% on average. Its competing phases and elements may have used any of our builds. Put on one zero, their energies agreed within 0.13 meV per atom in nine of ten, but about one magnetic run in fifty ended in another state."}, "notes": ["A learned potential took the relaxation's first steps, and DFT finished it. No distortion of lower symmetry was looked for, except any that an order of spins or orbitals brings, so the crystal may be unstable against one.", "The hull is built from a list of measured and predicted phases of these elements, in the same method. Most of those were relaxed by a learned potential and then loosely by DFT, which in a few left the potential's cell as it was.", "The energies of the metals with a U, and of O₂, F₂ and Cl₂, each have a shift that is fitted to measured formation enthalpies.", "A label such as Co1 counts that element's sites, in the structure's order.", "The formation energy is relative to bcc Li, fcc Cu, Co's fitted energy and O₂'s fitted energy.", "r²SCAN binds monovalent Cu in oxides too weakly against divalent Cu and the metal, by about 0.1 eV for each Cu atom in our test against measurement. So it makes Cu₂O unstable against CuO and Cu, though the real one is stable.", "Its gap is called direct or indirect in the zone of the magnetic cell, which is twice as large as the crystal's primitive cell and folds its bands.", "r²SCAN+U can choose the wrong magnetic order, or give one to a crystal that really has none."], "caution": "Some of these results are doubtful; see the notes after them.", "structure": {"cell": {"a": 4.826, "b": 8.425, "c": 9.783, "beta": 99.25}, "sites": [["Li", "8j", 0.0884, 0.3291, 0.2552], ["Cu", "2a", 0, 0, 0], ["Co", "2d", 0, 0.5, 0.5], ["Co", "4g", 0, 0.3323, 0], ["Co", "4h", 0, 0.1655, 0.5], ["O", "4i", 0.2106, 0, 0.6039], ["O", "4i", 0.3656, 0, 0.1013], ["O", "8j", 0.1347, 0.1739, 0.8929], ["O", "8j", 0.1945, 0.3321, 0.6026]], "relaxed_in": "r²SCAN+U (U = 2.3 eV on Co)", "before_relaxation": {"source": "a calculated one from the Alexandria database", "space_group": "C2/m", "cell": {"a": 4.884, "b": 8.519, "c": 9.911, "beta": 99.42}, "sites": [["Li", "8j", 0.0876, 0.331, 0.2552], ["Cu", "2a", 0, 0, 0], ["Co", "2d", 0, 0.5, 0.5], ["Co", "4g", 0, 0.3326, 0], ["Co", "4h", 0, 0.1656, 0.5], ["O", "4i", 0.2109, 0, 0.6031], ["O", "4i", 0.3711, 0, 0.1019], ["O", "8j", 0.1357, 0.1745, 0.8937], ["O", "8j", 0.195, 0.3318, 0.6019]]}}, "values": {"formation_energy_eV_per_atom": -1.387, "energy_above_hull_meV_per_atom": 67, "band_gap_eV": 0.35, "gap_is_direct": false, "least_direct_gap_eV": 0.38, "density_g_per_cm3": 4.89, "volume_Å3_per_atom": 8.92, "magnetic_order": "antiferromagnetic", "kind_of_order_is_decided_in_this_method": true, "net_moment_μB_per_formula_unit": 0.0, "dimensions_of_bonding": 3, "is_polar": false, "nearest_neighbours_Å": {"Co–O": 1.85, "Cu–O": 1.88, "Li–O": 2.1}, "neighbours": {"Li": "6 O at 2.10 to 2.23 Å [LiO₆ octahedron, angles 78 to 101°]", "Cu": "6 O (2 at 1.88 and 4 at 1.97 Å) [CuO₆ octahedron, angles 84 to 96°]", "Co1, Co2 and Co3": "6 O at 1.85 to 1.92 Å [CoO₆ octahedron, angles 83 to 97°]", "O1 and O4": "3 Co at 1.85 to 1.92 Å and 2 Li at 2.10 to 2.12 Å", "O2 and O3": "1 Cu at 1.88 to 1.97 Å, 2 Co at 1.88 to 1.90 Å and 2 Li at 2.11 to 2.23 Å"}, "shortest_distances_of_other_pairs_Å": {"Li–Co": 2.46, "Li–Li": 2.76, "Co–Co": 2.78, "Cu–Co": 2.8, "Li–Cu": 3.71}, "lowest_mixture_of_other_formulas": [{"formula": "LiCoO2", "space_group": "R-3m", "share_of_atoms": 0.727, "formation_energy_eV_per_atom": -1.699, "structure_is_from": "the Materials Project"}, {"formula": "Cu3O4", "space_group": "P2_1/c", "share_of_atoms": 0.106, "formation_energy_eV_per_atom": -0.753, "structure_is_by_analogy": true}, {"formula": "Co3O4", "space_group": "Fd-3m", "share_of_atoms": 0.106, "formation_energy_eV_per_atom": -1.309, "structure_is_from": "the Materials Project"}, {"formula": "O2", "share_of_atoms": 0.061}], "energy_above_that_mixture_meV_per_atom": 67}, "notes_on_the_results": {"notes": ["One compound that might be among its lowest competing phases, Cu₅Co₁₉O₃₂ (structure by analogy, space group R3m, with 56 atoms in its primitive cell), went uncalculated, so the energy above the hull may be too low.", "Through its 6 O, Li shares a face with 1 Co, edges with 3 Li and 3 Co, and corners with 3 Cu and 6 Co. Through its 6 O, Cu shares edges with 6 Co, and corners with 12 Li. Through their 6 O, Co1 and Co3 each share edges with 4 Li and 6 Co, and corners with 4 Li. Through its 6 O, Co2 shares faces with 2 Li, edges with 3 Cu and 3 Co, and corners with 6 Li.", "No other structure of this formula was found to lie lower.", "Occupations of the d shells' natural orbitals, out of 1 for each spin, with U = 2.3 eV on Co: Co1, majority 1.00 × 3, 0.56, 0.55 and minority 1.00, 0.99, 0.43, 0.38, 0.17; Co2, majority 0.99 × 2, 0.97, 0.36, 0.35 and minority 0.98 × 2, 0.96, 0.36 × 2; Co3, 0.99 × 3, 0.34, 0.33 in both spins.", "The electrons with a U may settle in several states, and this is the lowest that a search found in this cell.", "The crystal has moments on Cu, which has no U, and in our tests on such compounds the gap in r²SCAN+U was typically a third of HSE06's."]}, "run_times": {"relaxation_and_ground_state": ["The learned potential PET-OMat, first guess at the structure, which DFT may not use (22 atoms): 9 s on 4 vCPUs (AMD EPYC).", "r²SCAN+U single point, 11 runs (22 atoms): from 15 s (108 k-points, light settings) to 2.7 min (50 k-points, spin-polarised) on 4 vCPUs (Intel Xeon), summing to 13 min.", "r²SCAN+U single point, 29 runs (spin-polarised): from 6 s (44 atoms, 16 k-points, light settings) to 5.8 min (44 atoms, 72 k-points, light settings) on 16 vCPUs, summing to 26 min.", "r²SCAN+U search for the lowest filling of the orbitals, 3 runs (spin-polarised, light settings): from 49 s (44 atoms, 6 k-points) to 30 min (22 atoms, 12 k-points) on 4 vCPUs (Intel Xeon), summing to 42 min.", "r²SCAN+U single point (22 atoms, 50 k-points, spin-polarised): 11 min on 4 vCPUs (Intel Xeon).", "r²SCAN+U relaxation, 3 runs (22 atoms, spin-polarised): from 41 s (108 k-points, 2 steps) to 7.6 min (108 k-points, 23 steps) on 16 vCPUs, summing to 9.8 min.", "r²SCAN+U single point with band energies, 2 runs (44 atoms, 120 k-points, spin-polarised): 1.8 min (bands at 42 k-points) and 2.6 min (bands at 130 k-points) on 16 vCPUs (Intel Xeon).", "Together these used 15 vCPU-hours."]}}